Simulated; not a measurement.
{"property": "hyperfine couplings of a paramagnetic defect, as ESR and ENDOR would see them", "host": "α-Al₂O₃", "formula": "Al2O3", "defect": "C on a site of O next to N on a site of O", "symbol": "C_O–N_O", "charge": 1, "spin_S": "1", "method": "Every coupling is calculated by DFT, and not measured, in the plane-wave PAW program VASP 6.6.1 (a patched build), with the tensors as in Szász, Hornos, Marsman and Gali (Phys. Rev. B 88, 075202). Each is under its method's name: the screened hybrid HSE06; DD-PBE0, an unscreened hybrid with a share of 1/ε∞ = 0.322 of exact exchange (with ε∞ from r²SCAN in our DFT code); the meta-GGA r²SCAN; or the GGA PBEsol. With less exact exchange a trapped carrier tends to spread further. The cell has 190 sites, on r²SCAN's lattice from our DFT code, with the Γ point alone, a cutoff of 400 eV and the PAW files Al_GW, C, N and O. The starting structure and the spin came from an earlier search over sites, shapes and spins, in r²SCAN and HSE06 in our DFT code. HSE06 relaxed it at that spin, aiming at forces under 0.05 eV/Å. Each method was then made self-consistent at that one structure and spin, from HSE06's orbitals. The contact term includes VASP's perturbative term for the core's polarisation at C, N and O, which VASP finds with a GGA's potential in every method. It leaves out the frozen core's polarisation at Al. The calculation is scalar-relativistic, with no spin–orbit coupling, and so has no g shift and no orbital term. It has no vibrations either. Nuclear spins, moments and abundances are from EasySpin's table, after Stone (IAEA INDC(NDS)-0658 and 0650).", "lab_check": "For nuclei other than transition-metal guests' own, the method passed its check against 73 measured couplings of 45 centres: HSE06's median error in a coupling's size was 7%, with 65 within 30%. DD-PBE0's was 7%, r²SCAN's 10% and PBEsol's 19%. HSE06's median error in 16 measured quadrupole couplings' sizes was 8%, and 58 of 71 centres had the point group of their source's model. Signs weren't checked, and many of the measured values were read from abstracts or from others' tables. Another 8 measured centres have no finished calculation.", "known_error": "In tests in HSE06 on a few centres, the largest coupling of the atom with the most spin changed by up to 7% in a cell twice as large (5 centres, in SiC, AlN, Si₃N₄ and HfO₂), by up to 3% with a higher cutoff and finer grids (9 centres), and by under 1% when relaxed further (10). In the first two of those tests, weaker couplings changed by up to 11% and 6%. All of those were at the Γ point. For five more centres in smaller cells of InGaZnO₄, In₂O₃ and ZnO, three of them at a mean-value point, the higher cutoff and finer grids changed none by over 4%. In narrower gaps the spin reaches further, and the errors are larger: for Se⁺ in Si, in PBEsol, 512 sites on a mesh changed the nearest Si's coupling by about 20%, and a weaker one by over a factor of two. Each PAW file was tested on a few small radicals or free ions, against all-electron X2C in PySCF in the same functional, with the coupling's operator by our own code. Each isotope below has VASP's error in a for the worst test with s-like spin, and for the worst with pure p or d spin, whose a comes from polarisation alone, where there was such a test. Those errors are percentages of the all-electron HSE06 value, and a positive one lies on the side away from zero. With p or d spin, much of r²SCAN's and PBEsol's difference from HSE06 in a is this error in the core's treatment, so b and the atoms' spins compare the functionals more fairly. The field gradients weren't tested in that way. Quadrupole couplings of B, Zn, Ga, Ge and In may be somewhat off. Searching 61 defects again, with three times the random moves, found a lower state at 7 of their 183 stable charges (4%).", "definitions": "Couplings are for H = S·A·I, with the state's whole spin S, and include the sign of the isotope's magnetic moment. The isotropic part a is the contact term. The axial part b is half of the dipolar principal value of largest size, so an axial tensor has a + 2b along its axis and a − b across it. At g = 2, 28.0 MHz splits a line by 1 mT. Vzz is the electric field gradient's principal value of largest size, and η is |Vxx − Vyy|/|Vzz|. In the methods other than HSE06, b and Vzz are from the principal values whose axes lie nearest to HSE06's. An atom's spin is the net spin, in electrons, of all the space that is nearer to it than to any other atom, so a vacancy's is shared among its neighbours. The parts by angular momentum are those within its PAW sphere, which misses much of a diffuse orbital and can take in some of a neighbour's. Places are in Å from the defect's middle. They and the axes are in the Cartesian frame of the primitive cell below. A small v is a vacancy.", "notes": ["Another state, with S = 0, was relaxed too, and in HSE06 lies 0.09 eV above this one, which is too close to tell which is the ground state.", "The quadrupole coupling of Al may be somewhat too small, through its PAW file."], "structure_in_HSE06": {"in_words": "One N lies 0.71 Å from a 4-fold site of O, with 1 C at 1.37 Å and 3 Al at 1.90 to 2.05 Å. One C lies 0.72 Å from a 4-fold site of O, with 1 N at 1.37 Å, 4 Al at 2.02 to 2.54 Å and 4 O at 2.49 to 2.62 Å. Those two atoms are 1.37 Å apart.", "atoms_as_element_x_y_z_spin": ["N -0.42 0.02 0.54 0.37", "C 0.42 -0.02 -0.54 1.03", "Al 0.18 1.80 0.30 0.06", "Al 0.14 -1.26 1.91 0.03", "Al 0.00 -1.35 -2.00 0.08", "Al -2.27 0.18 -0.34 0.02", "Al 2.53 0.13 -0.14 0.08", "O 1.84 -1.16 1.16 0.05", "O -1.42 1.61 -1.16 0.04", "Al -0.05 1.58 -2.46 0.04", "O -1.67 -1.39 -1.17 0.02"]}, "spin_on_all_atoms_by_element": {"HSE06": {"Al": 0.31, "C": 1.03, "N": 0.37, "O": 0.28}, "DD-PBE0": {"Al": 0.31, "C": 1.05, "N": 0.37, "O": 0.27}, "r²SCAN": {"Al": 0.3, "C": 1.03, "N": 0.37, "O": 0.29}, "PBEsol": {"Al": 0.33, "C": 0.97, "N": 0.37, "O": 0.33}}, "isotopes": {"¹³C": {"I": "1/2", "γ/2π_MHz/T": 10.708, "natural_abundance_percent": 1.07, "tests_on_radicals": {"with s-like spin": {"all_electron_a_in_HSE06_MHz": 288, "VASP's_error_percent": {"HSE06": 1, "r²SCAN": 9, "PBEsol": 5}}, "with pure p spin": {"all_electron_a_in_HSE06_MHz": 83.2, "VASP's_error_percent": {"HSE06": 5, "r²SCAN": 40, "PBEsol": 19}}, "VASP's_error_in_b_in_HSE06_percent": 3}}, "¹⁴N": {"I": "1", "γ/2π_MHz/T": 3.078, "Q_barn": 0.02044, "natural_abundance_percent": 99.632, "tests_on_radicals": {"with s-like spin": {"all_electron_a_in_HSE06_MHz": 127, "VASP's_error_percent": {"HSE06": 2, "r²SCAN": 13, "PBEsol": 5}}, "with pure p spin": {"all_electron_a_in_HSE06_MHz": 26.2, "VASP's_error_percent": {"HSE06": 6, "r²SCAN": 67, "PBEsol": 22}}, "VASP's_error_in_b_in_HSE06_percent": 3}}, "²⁷Al": {"I": "5/2", "γ/2π_MHz/T": 11.103, "Q_barn": 0.1466, "natural_abundance_percent": 100.0, "tests_on_radicals": {"with s-like spin": {"all_electron_a_in_HSE06_MHz": 640, "VASP's_error_percent": {"HSE06": -1, "r²SCAN": -5, "PBEsol": 0}}, "with pure p spin": {"all_electron_a_in_HSE06_MHz": -118, "VASP's_error_percent": {"HSE06": 4, "r²SCAN": 11, "PBEsol": -4}}, "VASP's_error_in_b_in_HSE06_percent": 0}}, "¹⁷O": {"I": "5/2", "γ/2π_MHz/T": -5.774, "Q_barn": -0.0256, "natural_abundance_percent": 0.038, "tests_on_radicals": {"with s-like spin": {"all_electron_a_in_HSE06_MHz": -275, "VASP's_error_percent": {"HSE06": 3, "r²SCAN": 15, "PBEsol": 6}}, "with pure p spin": {"all_electron_a_in_HSE06_MHz": -58.8, "VASP's_error_percent": {"HSE06": 5, "r²SCAN": 69, "PBEsol": 19}}, "VASP's_error_in_b_in_HSE06_percent": 2}}}, "about_the_shells": "No symmetry was imposed on the runs. The approximate point group has those of the crystal's operations that keep the nearby atoms within 0.07 Å (0.2 Å in a flexible network, if its bonds match), and the main spins and their couplings within 15%, in HSE06 or on a mesh if one was run. Spins and tensors are averaged over it, since the supercell and its k-point often have less symmetry than the defect. Where they split like nuclei by more than that, the group found is too low. A shell is the nuclei of one element that lie about as far from the defect's middle and whose principal values match within about 5% of the largest, by symmetry or by chance. Its values are their mean, and its place, neighbours and axis are those of one of them. Only the defect's own atoms, those with the most spin and the most strongly coupled are given, and none that lies nearly as close to the defect's image in the next cell. The values are for one frozen structure, whose spin can be gathered on fewer atoms than ESR finds. A real centre that hops or tunnels between like distortions shows their average, and one on another of the host's sites may differ.", "approximate_point_group": "C1", "shells": [{"nucleus": "¹³C", "count": 1, "role": "the defect's own and the one with the most spin in HSE06", "place_Å": "0.42 -0.02 -0.54", "neighbours": "1 N at 1.37 Å and 3 Al at 2.02 to 2.14 Å", "spin_on_each_atom": {"HSE06": 1.035, "DD-PBE0": 1.051, "r²SCAN": 1.034, "PBEsol": 0.969}, "spin_in_its_sphere_in_HSE06": {"s": 0.027, "p": 0.563}, "isotropic_a_MHz": {"HSE06": 26.3, "DD-PBE0": 29.0, "r²SCAN": 62.1}, "core's_part_of_a_in_HSE06_MHz": -61.2, "axial_b_MHz": {"HSE06": -27.5, "DD-PBE0": -27.9, "r²SCAN": -28.6, "PBEsol": -25.1}, "principal_values_in_HSE06_MHz": [64.1, 43.5, -28.8], "axis_of_b_in_HSE06": "-0.62 -0.05 0.79"}, {"nucleus": "¹⁴N", "count": 1, "role": "the defect's own", "place_Å": "-0.42 0.02 0.54", "from_the_nearest_atom_with_the_most_spin_Å": 1.37, "neighbours": "1 C at 1.37 Å and 3 Al at 1.90 to 2.05 Å", "spin_on_each_atom": {"HSE06": 0.371, "DD-PBE0": 0.37, "r²SCAN": 0.368, "PBEsol": 0.369}, "spin_in_its_sphere_in_HSE06": {"s": 0.007, "p": 0.23}, "isotropic_a_MHz": {"HSE06": 3.14, "DD-PBE0": 3.78, "r²SCAN": 8.57, "PBEsol": 0.46}, "core's_part_of_a_in_HSE06_MHz": -9.33, "axial_b_MHz": {"HSE06": 5.54, "DD-PBE0": 5.63, "r²SCAN": 5.61, "PBEsol": 4.98}, "principal_values_in_HSE06_MHz": [14.2, -6.75, 1.95], "axis_of_b_in_HSE06": "0.50 0.81 0.30", "quadrupole_coupling_eQVzz/h_MHz": {"HSE06": 1.78, "DD-PBE0": 1.82, "r²SCAN": 1.94, "PBEsol": 1.64}, "η_in_HSE06": 0.85}, {"nucleus": "²⁷Al", "count": 1, "place_Å": "0.00 -1.35 -2.00", "from_the_nearest_atom_with_the_most_spin_Å": 2.02, "neighbours": "5 O at 1.86 to 1.99 Å and 1 C at 2.02 Å", "spin_on_each_atom": {"HSE06": 0.077, "DD-PBE0": 0.078, "r²SCAN": 0.073, "PBEsol": 0.076}, "spin_in_its_sphere_in_HSE06": {"s": 0.015, "p": 0.028, "d": 0.016}, "isotropic_a_MHz": {"HSE06": 63.7, "DD-PBE0": 64.2, "r²SCAN": 60.8, "PBEsol": 64.9}, "axial_b_MHz": {"HSE06": 7.25, "DD-PBE0": 7.34, "r²SCAN": 6.95, "PBEsol": 6.88}, "principal_values_in_HSE06_MHz": [78.2, 56.6, 56.3], "axis_of_b_in_HSE06": "0.23 0.70 0.68", "quadrupole_coupling_eQVzz/h_MHz": {"HSE06": -4.5, "DD-PBE0": -4.46, "r²SCAN": -4.54, "PBEsol": -4.72}, "η_in_HSE06": 0.91}, {"nucleus": "²⁷Al", "count": 1, "place_Å": "2.53 0.13 -0.14", "from_the_nearest_atom_with_the_most_spin_Å": 2.14, "neighbours": "5 O at 1.84 to 2.00 Å and 1 C at 2.14 Å", "spin_on_each_atom": {"HSE06": 0.078, "DD-PBE0": 0.078, "r²SCAN": 0.075, "PBEsol": 0.077}, "spin_in_its_sphere_in_HSE06": {"s": 0.013, "p": 0.024, "d": 0.013}, "isotropic_a_MHz": {"HSE06": 57.0, "DD-PBE0": 56.8, "r²SCAN": 55.7, "PBEsol": 60.5}, "axial_b_MHz": {"HSE06": 6.47, "DD-PBE0": 6.53, "r²SCAN": 6.22, "PBEsol": 6.15}, "principal_values_in_HSE06_MHz": [69.9, 50.6, 50.4], "axis_of_b_in_HSE06": "0.96 0.02 0.29", "quadrupole_coupling_eQVzz/h_MHz": {"HSE06": 2.96, "DD-PBE0": 3.03, "r²SCAN": 2.75, "PBEsol": 2.72}, "η_in_HSE06": 0.97}, {"nucleus": "²⁷Al", "count": 1, "place_Å": "0.14 -1.26 1.91", "from_the_nearest_atom_with_the_most_spin_Å": 2.76, "neighbours": "5 O at 1.86 to 1.98 Å and 1 N at 1.96 Å", "spin_on_each_atom": {"HSE06": 0.028, "DD-PBE0": 0.027, "r²SCAN": 0.027, "PBEsol": 0.03}, "spin_in_its_sphere_in_HSE06": {"s": 0.008, "p": 0.011, "d": 0.005}, "isotropic_a_MHz": {"HSE06": 37.4, "DD-PBE0": 36.4, "r²SCAN": 38.2, "PBEsol": 42.1}, "axial_b_MHz": {"HSE06": 2.93, "DD-PBE0": 2.9, "r²SCAN": 2.88, "PBEsol": 3.04}, "principal_values_in_HSE06_MHz": [43.3, 34.6, 34.3], "axis_of_b_in_HSE06": "0.30 -0.67 0.68", "quadrupole_coupling_eQVzz/h_MHz": {"HSE06": 3.32, "DD-PBE0": 3.36, "r²SCAN": 3.19, "PBEsol": 3.15}, "η_in_HSE06": 0.7}, {"nucleus": "²⁷Al", "count": 1, "place_Å": "-2.27 0.18 -0.34", "from_the_nearest_atom_with_the_most_spin_Å": 2.71, "neighbours": "5 O at 1.85 to 2.02 Å and 1 N at 2.05 Å", "spin_on_each_atom": {"HSE06": 0.024, "DD-PBE0": 0.023, "r²SCAN": 0.024, "PBEsol": 0.026}, "spin_in_its_sphere_in_HSE06": {"s": 0.006, "p": 0.008, "d": 0.005}, "isotropic_a_MHz": {"HSE06": 25.2, "DD-PBE0": 24.5, "r²SCAN": 26.0, "PBEsol": 28.9}, "axial_b_MHz": {"HSE06": 2.45, "DD-PBE0": 2.41, "r²SCAN": 2.44, "PBEsol": 2.55}, "principal_values_in_HSE06_MHz": [30.1, 23.0, 22.6], "axis_of_b_in_HSE06": "0.89 -0.11 0.44", "quadrupole_coupling_eQVzz/h_MHz": {"HSE06": 4.33, "DD-PBE0": 4.39, "r²SCAN": 4.11, "PBEsol": 4.11}, "η_in_HSE06": 0.5}, {"nucleus": "²⁷Al", "count": 1, "place_Å": "0.18 1.80 0.30", "from_the_nearest_atom_with_the_most_spin_Å": 2.02, "neighbours": "4 O at 1.75 to 2.18 Å, 1 N at 1.90 Å and 1 C at 2.02 Å", "spin_on_each_atom": {"HSE06": 0.061, "DD-PBE0": 0.06, "r²SCAN": 0.059, "PBEsol": 0.066}, "spin_in_its_sphere_in_HSE06": {"s": -0.004, "p": 0.015, "d": 0.024}, "isotropic_a_MHz": {"HSE06": -20.9, "DD-PBE0": -23.3, "r²SCAN": -17.5, "PBEsol": -8.85}, "axial_b_MHz": {"HSE06": 4.06, "DD-PBE0": 4.09, "r²SCAN": 3.91, "PBEsol": 3.93}, "principal_values_in_HSE06_MHz": [-25.9, -24.1, -12.8], "axis_of_b_in_HSE06": "-0.54 0.12 0.83", "quadrupole_coupling_eQVzz/h_MHz": {"HSE06": -8.83, "DD-PBE0": -8.99, "r²SCAN": -8.36, "PBEsol": -8.3}, "η_in_HSE06": 0.95}, {"nucleus": "¹⁷O", "count": 1, "place_Å": "0.98 -2.64 -1.10", "from_the_nearest_atom_with_the_most_spin_Å": 2.74, "neighbours": "4 Al at 1.84 to 2.00 Å", "spin_on_each_atom": {"HSE06": 0.033, "DD-PBE0": 0.032, "r²SCAN": 0.036, "PBEsol": 0.04}, "spin_in_its_sphere_in_HSE06": {"s": 0.002, "p": 0.026}, "isotropic_a_MHz": {"HSE06": -9.12, "DD-PBE0": -9.29, "r²SCAN": -9.99, "PBEsol": -8.46}, "core's_part_of_a_in_HSE06_MHz": 2.1, "axial_b_MHz": {"HSE06": -2.93, "DD-PBE0": -2.85, "r²SCAN": -3.21, "PBEsol": -3.29}, "principal_values_in_HSE06_MHz": [-15.0, -6.24, -6.13], "axis_of_b_in_HSE06": "-0.25 0.94 0.22", "quadrupole_coupling_eQVzz/h_MHz": {"HSE06": 2.41, "DD-PBE0": 2.44, "r²SCAN": 2.28, "PBEsol": 2.17}, "η_in_HSE06": 0.3}], "zero_field_splitting": {"about": "It's for H = D(Sz² − S(S+1)/3) + E(Sx² − Sy²), and has only the electrons' magnetic dipole interaction, in one spin-polarised determinant. That leaves out spin–orbit coupling, which matters beside heavier atoms, or where two spins share one atom or a diatomic. It isn't corrected for spin contamination, which can change it by tens of per cent. A D or an E under about 150 MHz can be wholly the supercell's, and where E is near D/3, D's sign means little. Unless symmetry makes it zero, a small E beside a large D is rough, and is given only as a bound. It missed its check against 8 measured centres in diamond, SiC and h-BN: HSE06's median error in D's size was 42%, with 6 too large, and PBEsol's was 23%.", "D_MHz": {"HSE06": 13770, "DD-PBE0": 14247, "r²SCAN": 14375, "PBEsol": 11592}, "size_of_E_MHz": {"HSE06": "under 180", "DD-PBE0": "under 190", "r²SCAN": "under 180", "PBEsol": "under 160"}, "axis_in_HSE06": "-0.62 -0.02 0.79"}, "agreement_between_methods": {"about": "Each is against HSE06. The overlap is 1 − Σ|s − s′|/Σ(|s| + |s′|) over all atoms, and is 1 where their spins are the same. The counts and the mean are over the shells above that have a principal value of 5 MHz or more in HSE06, and the mean is of the changes' sizes, in the principal value whose axis lies nearest to that of HSE06's largest.", "DD-PBE0": {"overlap_of_the_atoms'_spins": 0.99, "shells_with_the_same_sign_of_a": "8 of 8", "same_strongest_shell": true, "mean_change_in_the_largest_principal_value_percent": 3}, "r²SCAN": {"overlap_of_the_atoms'_spins": 0.99, "shells_with_the_same_sign_of_a": "8 of 8", "same_strongest_shell": false, "mean_change_in_the_largest_principal_value_percent": 17}, "PBEsol": {"overlap_of_the_atoms'_spins": 0.97, "shells_with_the_same_sign_of_a": "8 of 8", "same_strongest_shell": true, "mean_change_in_the_largest_principal_value_percent": 14}}, "host_crystal": {"space_group": "R-3c", "primitive_cell_Å": ["-4.7596 0.0000 0.0000", "2.3798 -4.1219 0.0000", "-2.3798 1.3740 4.3321"], "supercell_matrix": [[-2, -3, -1], [0, 2, -1], [3, 0, -1]], "nearest_image_Å": 12.7}, "run_times": ["a rough start in PBEsol or PBEsol+U, an HSE06 relaxation, and the couplings in HSE06 and then in the three other methods, in VASP (190 atoms): 5,454 s on 16 vCPUs (AMD EPYC).", "a rough start in PBEsol or PBEsol+U and an HSE06 relaxation of the other state, in VASP (190 atoms): 1,929 s on 16 vCPUs (AMD EPYC)."]}